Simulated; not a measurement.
{"formula": "BaCO3", "space_group": "Pnma", "property": "shifts of the vibrations at Γ with pressure", "method": {"name": "harmonic modes at Γ, from force constants by perturbation theory in r²SCAN, in cells with 2% less and more volume, with the shape and atoms relaxed", "program": "The DFT code, with our own scripts for the modes and their slopes", "known_error": "In our tests on 14 insulators without moments, half of 62 measured slopes, all under 10 cm⁻¹ per GPa, were met within 0.4, and nine in ten within 1.1."}, "notes": ["A Grüneisen parameter is −d ln ν/d ln V, and a slope is that times the frequency over the bulk modulus, both at zero pressure and 0 K.", "In our tests, two codes' Grüneisen parameters differed by up to 0.15 for lines above 170 cm⁻¹, and mostly by up to 0.4 for those from 90 to 150, and none under 90 was compared. For a line near 90 cm⁻¹ that pressure softens fast, they were −5.9 and −4.4.", "Polar modes are taken at their transverse frequencies.", "The remaining notes are on the crystal's structure and ground state.", "The gap in r²SCAN is typically 20 to 30% too narrow, by our tests."], "values": {"highest_mode_slope_cm-1_per_GPa": 5.4, "highest_mode_gruneisen_parameter": 0.18, "least_gruneisen_parameter_of_modes_from_50_cm-1": -1.3, "modes": [{"frequency_cm-1": 73, "symmetry": "Ag", "allowed_in": "Raman", "gruneisen_parameter": -1.3, "slope_cm-1_per_GPa": -1.9, "kinetic_energy_and_motion": "Ba 72%, O 22%"}, {"frequency_cm-1": 76, "symmetry": "B1u", "allowed_in": "infrared", "gruneisen_parameter": 0.7, "slope_cm-1_per_GPa": 1.0, "kinetic_energy_and_motion": "Ba 83%, O 17%"}, {"frequency_cm-1": 77, "symmetry": "Au", "allowed_in": "neither Raman nor infrared", "gruneisen_parameter": 0.9, "slope_cm-1_per_GPa": 1.4, "kinetic_energy_and_motion": "Ba 84%"}, {"frequency_cm-1": 79, "symmetry": "B1g", "allowed_in": "Raman", "gruneisen_parameter": 0.6, "slope_cm-1_per_GPa": 0.9, "kinetic_energy_and_motion": "Ba 72%, O 22%"}, {"frequency_cm-1": 90, "symmetry": "B3g", "allowed_in": "Raman", "gruneisen_parameter": 1.2, "slope_cm-1_per_GPa": 2.2, "kinetic_energy_and_motion": "Ba 82%"}, {"frequency_cm-1": 95, "symmetry": "B2g", "allowed_in": "Raman", "gruneisen_parameter": 1.2, "slope_cm-1_per_GPa": 2.4, "kinetic_energy_and_motion": "Ba 92%"}, {"frequency_cm-1": 98, "symmetry": "Ag", "allowed_in": "Raman", "gruneisen_parameter": 1.5, "slope_cm-1_per_GPa": 2.9, "kinetic_energy_and_motion": "Ba 93%"}, {"frequency_cm-1": 135, "symmetry": "B2g", "allowed_in": "Raman", "gruneisen_parameter": 0.8, "slope_cm-1_per_GPa": 2.1, "kinetic_energy_and_motion": "Ba 100%"}, {"frequency_cm-1": 136, "symmetry": "B1g", "allowed_in": "Raman", "gruneisen_parameter": 1.7, "slope_cm-1_per_GPa": 4.7, "kinetic_energy_and_motion": "O 89%; turns CO₃ groups"}, {"frequency_cm-1": 138, "symmetry": "B2u", "allowed_in": "infrared", "gruneisen_parameter": 1.6, "slope_cm-1_per_GPa": 4.4, "kinetic_energy_and_motion": "O 90%; turns CO₃ groups"}, {"frequency_cm-1": 141, "symmetry": "B3u", "allowed_in": "infrared", "gruneisen_parameter": 1.4, "slope_cm-1_per_GPa": 3.9, "kinetic_energy_and_motion": "Ba 88%"}, {"frequency_cm-1": 144, "symmetry": "Ag", "allowed_in": "Raman", "gruneisen_parameter": 1.6, "slope_cm-1_per_GPa": 4.7, "kinetic_energy_and_motion": "O 76%, C 19%; shifts CO₃ groups"}, {"frequency_cm-1": 146, "symmetry": "Au", "allowed_in": "neither Raman nor infrared", "gruneisen_parameter": 2.7, "slope_cm-1_per_GPa": 7.9, "kinetic_energy_and_motion": "O 71%; shifts CO₃ groups"}, {"frequency_cm-1": 149, "symmetry": "B3u", "allowed_in": "infrared", "gruneisen_parameter": 1.8, "slope_cm-1_per_GPa": 5.2, "kinetic_energy_and_motion": "O 49%, Ba 39%; shifts CO₃ groups"}, {"frequency_cm-1": 149, "symmetry": "B1u", "allowed_in": "infrared", "gruneisen_parameter": 1.9, "slope_cm-1_per_GPa": 5.8, "kinetic_energy_and_motion": "O 68%, Ba 26%"}, {"frequency_cm-1": 154, "symmetry": "B2g", "allowed_in": "Raman", "gruneisen_parameter": 1.6, "slope_cm-1_per_GPa": 5.0, "kinetic_energy_and_motion": "O 94%; turns CO₃ groups"}, {"frequency_cm-1": 155, "symmetry": "B3g", "allowed_in": "Raman", "gruneisen_parameter": 2.4, "slope_cm-1_per_GPa": 7.4, "kinetic_energy_and_motion": "O 68%, Ba 17%; shifts CO₃ groups"}, {"frequency_cm-1": 156, "symmetry": "Ag", "allowed_in": "Raman", "gruneisen_parameter": 2.4, "slope_cm-1_per_GPa": 7.5, "kinetic_energy_and_motion": "O 62%, Ba 27%; shifts CO₃ groups"}, {"frequency_cm-1": 167, "symmetry": "B3u", "allowed_in": "infrared", "gruneisen_parameter": 2.2, "slope_cm-1_per_GPa": 7.4, "kinetic_energy_and_motion": "O 80%, C 19%; shifts CO₃ groups"}, {"frequency_cm-1": 173, "symmetry": "B2u", "allowed_in": "infrared", "gruneisen_parameter": 3.08, "slope_cm-1_per_GPa": 10.7, "kinetic_energy_and_motion": "O 93%; turns CO₃ groups"}, {"frequency_cm-1": 174, "symmetry": "B3g", "allowed_in": "Raman", "gruneisen_parameter": 2.98, "slope_cm-1_per_GPa": 10.4, "kinetic_energy_and_motion": "O 100%; turns CO₃ groups"}, {"frequency_cm-1": 176, "symmetry": "B1g", "allowed_in": "Raman", "gruneisen_parameter": 2.5, "slope_cm-1_per_GPa": 8.8, "kinetic_energy_and_motion": "O 70%, Ba 19%; shifts CO₃ groups"}, {"frequency_cm-1": 181, "symmetry": "B2u", "allowed_in": "infrared", "gruneisen_parameter": 2.85, "slope_cm-1_per_GPa": 10.3, "kinetic_energy_and_motion": "O 74%, Ba 18%"}, {"frequency_cm-1": 189, "symmetry": "Au", "allowed_in": "neither Raman nor infrared", "gruneisen_parameter": 3.15, "slope_cm-1_per_GPa": 11.9, "kinetic_energy_and_motion": "O 98%; turns CO₃ groups"}, {"frequency_cm-1": 190, "symmetry": "B1u", "allowed_in": "infrared", "gruneisen_parameter": 2.4, "slope_cm-1_per_GPa": 9.1, "kinetic_energy_and_motion": "O 73%, Ba 21%"}, {"frequency_cm-1": 190, "symmetry": "B2g", "allowed_in": "Raman", "gruneisen_parameter": 2.38, "slope_cm-1_per_GPa": 9.1, "kinetic_energy_and_motion": "O 74%, C 18%; shifts CO₃ groups"}, {"frequency_cm-1": 203, "symmetry": "B1g", "allowed_in": "Raman", "gruneisen_parameter": 2.86, "slope_cm-1_per_GPa": 11.6, "kinetic_energy_and_motion": "O 100%; turns CO₃ groups"}, {"frequency_cm-1": 204, "symmetry": "Au", "allowed_in": "neither Raman nor infrared", "gruneisen_parameter": 1.93, "slope_cm-1_per_GPa": 7.9, "kinetic_energy_and_motion": "O 99%; turns CO₃ groups"}, {"frequency_cm-1": 218, "symmetry": "B3g", "allowed_in": "Raman", "gruneisen_parameter": 1.78, "slope_cm-1_per_GPa": 7.8, "kinetic_energy_and_motion": "O 98%; turns CO₃ groups"}, {"frequency_cm-1": 224, "symmetry": "Ag", "allowed_in": "Raman", "gruneisen_parameter": 1.73, "slope_cm-1_per_GPa": 7.8, "kinetic_energy_and_motion": "O 94%; turns CO₃ groups"}, {"frequency_cm-1": 226, "symmetry": "B1u", "allowed_in": "infrared", "gruneisen_parameter": 1.52, "slope_cm-1_per_GPa": 6.9, "kinetic_energy_and_motion": "O 79%, C 21%; shifts CO₃ groups"}, {"frequency_cm-1": 228, "symmetry": "B2g", "allowed_in": "Raman", "gruneisen_parameter": 1.49, "slope_cm-1_per_GPa": 6.8, "kinetic_energy_and_motion": "O 82%, C 17%; shifts CO₃ groups"}, {"frequency_cm-1": 235, "symmetry": "B3u", "allowed_in": "infrared", "gruneisen_parameter": 1.4, "slope_cm-1_per_GPa": 6.6, "kinetic_energy_and_motion": "O 97%; turns CO₃ groups"}, {"frequency_cm-1": 687, "symmetry": "B3g", "allowed_in": "Raman", "gruneisen_parameter": 0.14, "slope_cm-1_per_GPa": 1.9, "kinetic_energy_and_motion": "O 92%; bends CO₃ groups"}, {"frequency_cm-1": 688, "symmetry": "Au", "allowed_in": "neither Raman nor infrared", "gruneisen_parameter": 0.15, "slope_cm-1_per_GPa": 2.0, "kinetic_energy_and_motion": "O 92%; bends CO₃ groups"}, {"frequency_cm-1": 688, "symmetry": "Ag", "allowed_in": "Raman", "gruneisen_parameter": 0.16, "slope_cm-1_per_GPa": 2.2, "kinetic_energy_and_motion": "O 92%; bends CO₃ groups"}, {"frequency_cm-1": 690, "symmetry": "B2u", "allowed_in": "infrared", "gruneisen_parameter": 0.16, "slope_cm-1_per_GPa": 2.2, "kinetic_energy_and_motion": "O 93%; bends CO₃ groups"}, {"frequency_cm-1": 692, "symmetry": "B1u", "allowed_in": "infrared", "gruneisen_parameter": 0.17, "slope_cm-1_per_GPa": 2.3, "kinetic_energy_and_motion": "O 93%; bends CO₃ groups"}, {"frequency_cm-1": 692, "symmetry": "B1g", "allowed_in": "Raman", "gruneisen_parameter": 0.17, "slope_cm-1_per_GPa": 2.3, "kinetic_energy_and_motion": "O 93%; bends CO₃ groups"}, {"frequency_cm-1": 697, "symmetry": "B2g", "allowed_in": "Raman", "gruneisen_parameter": 0.21, "slope_cm-1_per_GPa": 3.0, "kinetic_energy_and_motion": "O 94%; bends CO₃ groups"}, {"frequency_cm-1": 702, "symmetry": "B3u", "allowed_in": "infrared", "gruneisen_parameter": 0.2, "slope_cm-1_per_GPa": 2.9, "kinetic_energy_and_motion": "O 92%; bends CO₃ groups"}, {"frequency_cm-1": 848, "symmetry": "B3u", "allowed_in": "infrared", "gruneisen_parameter": -0.09, "slope_cm-1_per_GPa": -1.5, "kinetic_energy_and_motion": "C 80%, O 20%; bends CO₃ groups"}, {"frequency_cm-1": 849, "symmetry": "Ag", "allowed_in": "Raman", "gruneisen_parameter": -0.09, "slope_cm-1_per_GPa": -1.5, "kinetic_energy_and_motion": "C 80%, O 20%; bends CO₃ groups"}, {"frequency_cm-1": 876, "symmetry": "B2g", "allowed_in": "Raman", "gruneisen_parameter": 0.04, "slope_cm-1_per_GPa": 0.8, "kinetic_energy_and_motion": "C 79%, O 21%; bends CO₃ groups"}, {"frequency_cm-1": 877, "symmetry": "B1u", "allowed_in": "infrared", "gruneisen_parameter": 0.05, "slope_cm-1_per_GPa": 0.8, "kinetic_energy_and_motion": "C 79%, O 21%; bends CO₃ groups"}, {"frequency_cm-1": 1070, "symmetry": "B2g", "allowed_in": "Raman", "gruneisen_parameter": 0.13, "slope_cm-1_per_GPa": 2.7, "kinetic_energy_and_motion": "O 100%; stretches C–O symmetrically"}, {"frequency_cm-1": 1071, "symmetry": "B1u", "allowed_in": "infrared", "gruneisen_parameter": 0.13, "slope_cm-1_per_GPa": 2.8, "kinetic_energy_and_motion": "O 100%; stretches C–O symmetrically"}, {"frequency_cm-1": 1071, "symmetry": "B3u", "allowed_in": "infrared", "gruneisen_parameter": 0.13, "slope_cm-1_per_GPa": 2.8, "kinetic_energy_and_motion": "O 100%; stretches C–O symmetrically"}, {"frequency_cm-1": 1072, "symmetry": "Ag", "allowed_in": "Raman", "gruneisen_parameter": 0.13, "slope_cm-1_per_GPa": 2.9, "kinetic_energy_and_motion": "O 100%; stretches C–O symmetrically"}, {"frequency_cm-1": 1393, "symmetry": "Au", "allowed_in": "neither Raman nor infrared", "gruneisen_parameter": 0.13, "slope_cm-1_per_GPa": 3.7, "kinetic_energy_and_motion": "C 73%, O 27%; stretches C–O antisymmetrically"}, {"frequency_cm-1": 1407, "symmetry": "B3g", "allowed_in": "Raman", "gruneisen_parameter": 0.13, "slope_cm-1_per_GPa": 3.5, "kinetic_energy_and_motion": "C 73%, O 27%; stretches C–O antisymmetrically"}, {"frequency_cm-1": 1418, "symmetry": "B3u", "allowed_in": "infrared", "gruneisen_parameter": 0.14, "slope_cm-1_per_GPa": 4.0, "kinetic_energy_and_motion": "C 73%, O 27%; stretches C–O antisymmetrically"}, {"frequency_cm-1": 1421, "symmetry": "Ag", "allowed_in": "Raman", "gruneisen_parameter": 0.1, "slope_cm-1_per_GPa": 2.8, "kinetic_energy_and_motion": "C 73%, O 27%; stretches C–O antisymmetrically"}, {"frequency_cm-1": 1430, "symmetry": "B2u", "allowed_in": "infrared", "gruneisen_parameter": 0.19, "slope_cm-1_per_GPa": 5.4, "kinetic_energy_and_motion": "C 74%, O 26%; stretches C–O antisymmetrically"}, {"frequency_cm-1": 1432, "symmetry": "B1u", "allowed_in": "infrared", "gruneisen_parameter": 0.17, "slope_cm-1_per_GPa": 5.0, "kinetic_energy_and_motion": "C 74%, O 26%; stretches C–O antisymmetrically"}, {"frequency_cm-1": 1434, "symmetry": "B1g", "allowed_in": "Raman", "gruneisen_parameter": 0.17, "slope_cm-1_per_GPa": 4.8, "kinetic_energy_and_motion": "C 74%, O 26%; stretches C–O antisymmetrically"}, {"frequency_cm-1": 1521, "symmetry": "B2g", "allowed_in": "Raman", "gruneisen_parameter": 0.18, "slope_cm-1_per_GPa": 5.4, "kinetic_energy_and_motion": "C 72%, O 28%; stretches C–O antisymmetrically"}], "bulk_modulus_GPa": 50, "percent_change_of_axes_for_1_percent_of_volume": {"a": 0.72, "b": 0.14, "c": 0.14}}, "measured": ["Measured: bulk modulus 50 GPa (witherite, isothermal, pressure derivative assumed 4, DAC compression).", "Measured: bulk modulus 50 GPa (witherite, diamond-anvil direct volume measurement)."], "structure": {"cell": {"a": 6.396, "b": 5.332, "c": 8.948}, "sites": [["Ba", "4c", 0.2458, 0.25, 0.0838], ["C", "4c", 0.0823, 0.25, 0.7441], ["O", "4c", 0.0892, 0.25, 0.6001], ["O", "8d", 0.0825, 0.0406, 0.8163]], "relaxed_in": "r²SCAN", "starting_structure": "a measured one from the Crystallography Open Database"}, "ground_state": {"method": "r²SCAN", "program": "dft", "energy_above_hull_meV_per_atom": 0, "magnetic_order": "none"}, "notes_on_the_results": {"notes": ["A separate calculation of its harmonic spectrum, by frozen waves, found no imaginary mode at its own wavevectors."]}, "run_times": {"this_property": ["r²SCAN relaxation in a fixed cell, 6 runs (20 atoms, 120 k-points): from 10 s (2 steps) to 19 s (6 steps) on 16 vCPUs (AMD EPYC), summing to 80 s.", "r²SCAN DFPT Γ-point phonons with their ground state, 3 runs (20 atoms, 36 k-points): 25 to 28 s each on 16 vCPUs (AMD EPYC), summing to 81 s.", "Together these used 43 vCPU-minutes."]}}